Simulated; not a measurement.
{"material": "amorphous Sc₀.₉Si₀.₁O₁.₅₅ on Ge", "family": "amorphous insulators on silicon, germanium and other cubic channels", "design": {"channel": "Ge", "host": "Sc", "guest": "Si", "share": 0.1, "nitrogen": 0}, "what": "one cell of amorphous Sc₀.₉Si₀.₁O₁.₅₅", "formula": "Sc38O65Si4", "method": "Quenched from the melt with the learned potential PET-MAD, which also gave the vibrations, and relaxed with its cell in r²SCAN (our DFT code). The gap with vibrations is from one snapshot, so its difference from the gap at rest is noisy. A gap is at Γ. It passes over one filled level for every 20 anions, and up to as many empty ones that are spread over fewer than ten atoms. The number of empty levels that are passed over is 1 in r²SCAN, 1 in HSE06, and in dielectric-dependent PBE0 1 at rest and 3 in the snapshot. So those four gaps may not all end on the same level. With 1 empty level passed over in each, and the same filled ones, the gaps would be 4.25, 5.44, 6.18 and 5.81 eV. Our DFT code is version 0.2.0, and VASP is version 6.6.1, in our patched build r10. PET-MAD gives forces in two ways, as the gradient of its energy and by a quicker direct prediction, which needn't agree with it. This cell was quenched with the gradient, and the glasses in the method's own check against measurements with the direct forces. The optical permittivity is from r²SCAN in VASP.", "check_against_measurements": {"summary": "This method failed its check, against internal photoemission from one group on 12 channels and photoemission from seven groups on silicon. Between channels, a change in the insulator's conduction edge over the channel's valence edge was 0.68 eV off (root mean square), where 0.5 was allowed and predicting no change gives 0.70. A change of insulator was 0.69 eV off for electrons, against 0.64, and 0.87 for holes, against 0.92. Without silica, both were about twice as far off as predicting no change. Against internal photoemission, the conduction edges of insulators other than silica lay 0.5 eV too low on silicon, on average, and 0.5 eV too high on germanium. Barriers for holes were 0.7 eV too high on average, and Al₂O₃'s and HfO₂'s on silicon 0.9 to 2.3 eV too high. Nine of the alloy channels weren't compared, SiGe among them. The channel's gap, which the barrier for electrons subtracts, is unchecked, as are the density, the permittivity and the bonds.", "properties": {}}, "caveats": ["By our own rule, a cell is partly crystallised if its cations' strongest Bragg peak is over half a perfect crystal's. Glassy ones have 0.15 to 0.4 of it, and some lie between.", "The hybrid's gaps of these glasses can miss those of real films by about 2 eV either way. Silica's is 9.9 eV against a measured 8.9 (Afanas'ev and Stesmans, 2000)."], "quench_ps": 14.4, "partly_crystallised": false, "density_g_cm3": 3.62, "optical_permittivity_zz": 4.044, "gap_ev": {"r2scan": 4.246, "hse06": 5.445, "dielectric_dependent_pbe0": 6.18, "dielectric_dependent_pbe0_with_vibrations": 6.03}, "cations": {"Sc": {"anions_around": 6.0, "median_bond_angstrom": 2.116}, "Si": {"anions_around": 4.0, "median_bond_angstrom": 1.639}}, "largest_force_left_ev_angstrom": 0.05, "structure_from_learned_potential": {"lattice_angstrom": [[10.964, 0.0, 0.0], [0.0, 10.964, 0.0], [0.0, 0.0, 10.964]], "sites_fractional": [["O", 0.9765, 0.0619, 0.583], ["O", 0.942, 0.5495, 0.2521], ["O", 0.799, 0.9421, 0.469], ["O", 0.4011, 0.7236, 0.3752], ["O", 0.7784, 0.7117, 0.4017], ["O", 0.7754, 0.4252, 0.8086], ["Sc", 0.6935, 0.5995, 0.5127], ["Sc", 0.2403, 0.7374, 0.1166], ["Sc", 0.9551, 0.6373, 0.4121], ["O", 0.343, 0.0959, 0.6669], ["Sc", 0.9889, 0.3767, 0.1973], ["O", 0.8069, 0.018, 0.2315], ["O", 0.474, 0.8754, 0.8236], ["Sc", 0.9452, 0.9241, 0.1361], ["Sc", 0.147, 0.7114, 0.6299], ["O", 0.8332, 0.2871, 0.597], ["Sc", 0.9106, 0.8841, 0.6017], ["Si", 0.3833, 0.2185, 0.5859], ["O", 0.8924, 0.9929, 0.9755], ["O", 0.5577, 0.9674, 0.3932], ["Sc", 0.0144, 0.1217, 0.9511], ["Sc", 0.1637, 0.042, 0.6048], ["Sc", 0.4974, 0.3767, 0.402], ["O", 0.6847, 0.2542, 0.0432], ["O", 0.1978, 0.6405, 0.9517], ["O", 0.262, 0.1438, 0.2267], ["Sc", 0.52, 0.1694, 0.0214], ["O", 0.3281, 0.0904, 0.0018], ["O", 0.6509, 0.7385, 0.9152], ["O", 0.7393, 0.174, 0.402], ["Sc", 0.8927, 0.545, 0.6981], ["O", 0.8697, 0.5099, 0.5086], ["O", 0.1424, 0.813, 0.8034], ["O", 0.5649, 0.7661, 0.1953], ["Sc", 0.9082, 0.075, 0.3867], ["O", 0.8842, 0.1993, 0.8402], ["Sc", 0.8163, 0.3464, 0.4234], ["O", 0.53, 0.2209, 0.5665], ["O", 0.0352, 0.9706, 0.3058], ["Sc", 0.1848, 0.4243, 0.5992], ["O", 0.9914, 0.4682, 0.0224], ["O", 0.6748, 0.128, 0.7138], ["O", 0.5596, 0.9379, 0.6253], ["Sc", 0.6442, 0.5544, 0.8738], ["Sc", 0.4155, 0.4219, 0.8496], ["Sc", 0.5116, 0.048, 0.7663], ["Sc", 0.6693, 0.3165, 0.6768], ["O", 0.4521, 0.6165, 0.8179], ["O", 0.3273, 0.323, 0.6762], ["O", 0.1122, 0.8744, 0.5408], ["Sc", 0.1807, 0.882, 0.3584], ["O", 0.5397, 0.0603, 0.167], ["Sc", 0.9783, 0.2283, 0.6783], ["Sc", 0.7733, 0.0432, 0.8492], ["O", 0.7896, 0.8985, 0.7357], ["O", 0.9818, 0.2479, 0.3466], ["O", 0.5425, 0.4454, 0.7169], ["O", 0.5517, 0.701, 0.5707], ["O", 0.1107, 0.0188, 0.0692], ["O", 0.7502, 0.52, 0.037], ["O", 0.7845, 0.3542, 0.236], ["O", 0.2359, 0.5532, 0.7191], ["Sc", 0.6335, 0.7914, 0.7338], ["Sc", 0.5451, 0.8535, 0.0084], ["O", 0.3284, 0.7586, 0.6324], ["O", 0.6077, 0.0266, 0.9329], ["O", 0.1196, 0.1206, 0.7848], ["O", 0.1659, 0.4043, 0.286], ["Sc", 0.6272, 0.427, 0.1445], ["O", 0.3535, 0.6109, 0.1863], ["Sc", 0.1712, 0.242, 0.3598], ["Sc", 0.2802, 0.1914, 0.8415], ["O", 0.9626, 0.2443, 0.0702], ["O", 0.5261, 0.4439, 0.9878], ["Sc", 0.2441, 0.5638, 0.3464], ["O", 0.8315, 0.7848, 0.1714], ["O", 0.5357, 0.2846, 0.2498], ["O", 0.0341, 0.7706, 0.0384], ["Si", 0.4752, 0.6654, 0.2586], ["Sc", 0.1165, 0.4769, 0.8843], ["O", 0.5526, 0.5395, 0.2908], ["O", 0.1464, 0.7154, 0.2884], ["Sc", 0.3379, 0.7542, 0.8374], ["O", 0.3573, 0.4819, 0.4799], ["Sc", 0.4271, 0.0753, 0.3149], ["O", 0.7315, 0.6318, 0.6988], ["O", 0.31, 0.9814, 0.4465], ["O", 0.1395, 0.2343, 0.5478], ["O", 0.3533, 0.2289, 0.4376], ["O", 0.4643, 0.2206, 0.85], ["Sc", 0.7004, 0.1725, 0.2189], ["Sc", 0.8363, 0.3459, 0.9676], ["Sc", 0.8905, 0.6262, 0.0971], ["Sc", 0.6618, 0.0565, 0.5285], ["O", 0.9877, 0.6307, 0.841], ["Sc", 0.443, 0.8514, 0.5078], ["O", 0.0387, 0.4068, 0.7229], ["Si", 0.2462, 0.0422, 0.1181], ["O", 0.1275, 0.5739, 0.4935], ["O", 0.2832, 0.9178, 0.1947], ["O", 0.2461, 0.3529, 0.9126], ["Si", 0.0798, 0.7261, 0.9049], ["Sc", 0.7159, 0.8535, 0.2999], ["O", 0.9593, 0.7068, 0.6037], ["Sc", 0.4208, 0.5863, 0.633], ["O", 0.6501, 0.4184, 0.4902], ["O", 0.373, 0.7967, 0.0125]]}, "structure_after_r2scan": {"lattice_angstrom": [[11.074, 0.024, 0.174], [0.024, 10.9, -0.099], [0.174, -0.099, 10.874]], "sites_fractional": [["O", 0.9806, 0.062, 0.5754], ["O", 0.9399, 0.5458, 0.2527], ["O", 0.796, 0.9477, 0.4691], ["O", 0.3991, 0.7224, 0.3797], ["O", 0.7853, 0.7149, 0.4074], ["O", 0.7763, 0.4257, 0.8055], ["Sc", 0.6966, 0.6009, 0.5148], ["Sc", 0.2408, 0.7322, 0.1196], ["Sc", 0.9605, 0.6364, 0.4127], ["O", 0.3469, 0.0954, 0.6659], ["Sc", 0.9942, 0.3752, 0.192], ["O", 0.8054, 0.0177, 0.2307], ["O", 0.473, 0.8783, 0.8269], ["Sc", 0.9425, 0.9235, 0.1342], ["Sc", 0.1449, 0.7107, 0.6367], ["O", 0.8364, 0.2847, 0.59], ["Sc", 0.909, 0.8866, 0.5976], ["Si", 0.3858, 0.2174, 0.5839], ["O", 0.8907, 0.9898, 0.9716], ["O", 0.5546, 0.9679, 0.3929], ["Sc", 0.0138, 0.1154, 0.9445], ["Sc", 0.1674, 0.0417, 0.6032], ["Sc", 0.5017, 0.372, 0.4015], ["O", 0.688, 0.251, 0.0364], ["O", 0.1969, 0.6403, 0.9537], ["O", 0.2603, 0.143, 0.2251], ["Sc", 0.5177, 0.1752, 0.0274], ["O", 0.3257, 0.0867, 0.9984], ["O", 0.6446, 0.7419, 0.9174], ["O", 0.7376, 0.1785, 0.398], ["Sc", 0.8936, 0.5472, 0.6982], ["O", 0.8709, 0.5103, 0.51], ["O", 0.1459, 0.8173, 0.8115], ["O", 0.5644, 0.7667, 0.1986], ["Sc", 0.9074, 0.0778, 0.3871], ["O", 0.8867, 0.1981, 0.8365], ["Sc", 0.8184, 0.3495, 0.4183], ["O", 0.5314, 0.2244, 0.5627], ["O", 0.0292, 0.9628, 0.3075], ["Sc", 0.1882, 0.4229, 0.6], ["O", 0.9894, 0.4679, 0.0191], ["O", 0.6731, 0.1327, 0.7133], ["O", 0.5603, 0.9388, 0.6258], ["Sc", 0.6432, 0.5571, 0.8747], ["Sc", 0.4172, 0.4216, 0.8553], ["Sc", 0.5115, 0.0508, 0.77], ["Sc", 0.6722, 0.319, 0.6743], ["O", 0.4466, 0.6155, 0.8215], ["O", 0.329, 0.3232, 0.6768], ["O", 0.1127, 0.8712, 0.5455], ["Sc", 0.1752, 0.8788, 0.3614], ["O", 0.5309, 0.0489, 0.1591], ["Sc", 0.9785, 0.2299, 0.6728], ["Sc", 0.7706, 0.0488, 0.8508], ["O", 0.7877, 0.9026, 0.7348], ["O", 0.9848, 0.2491, 0.3434], ["O", 0.5445, 0.4461, 0.7187], ["O", 0.5515, 0.7007, 0.5728], ["O", 0.1083, 0.0186, 0.0678], ["O", 0.7503, 0.5219, 0.0348], ["O", 0.787, 0.3513, 0.229], ["O", 0.2337, 0.553, 0.7211], ["Sc", 0.6341, 0.7949, 0.7364], ["Sc", 0.539, 0.8626, 0.0151], ["O", 0.3273, 0.7577, 0.6366], ["O", 0.6054, 0.0302, 0.9317], ["O", 0.1222, 0.121, 0.7804], ["O", 0.168, 0.4059, 0.2828], ["Sc", 0.6294, 0.4284, 0.1428], ["O", 0.3573, 0.6099, 0.1872], ["Sc", 0.1719, 0.2447, 0.3581], ["Sc", 0.2797, 0.1918, 0.8425], ["O", 0.9636, 0.2429, 0.0642], ["O", 0.5285, 0.4424, 0.9904], ["Sc", 0.2481, 0.5608, 0.3493], ["O", 0.8292, 0.7835, 0.1725], ["O", 0.539, 0.282, 0.2407], ["O", 0.0325, 0.7682, 0.0455], ["Si", 0.4754, 0.665, 0.2603], ["Sc", 0.1179, 0.4776, 0.8802], ["O", 0.5527, 0.5388, 0.291], ["O", 0.1451, 0.7091, 0.2943], ["Sc", 0.3379, 0.7595, 0.8406], ["O", 0.3594, 0.4781, 0.4801], ["Sc", 0.4205, 0.0636, 0.3122], ["O", 0.7309, 0.6335, 0.701], ["O", 0.3047, 0.9791, 0.4488], ["O", 0.1423, 0.2357, 0.5464], ["O", 0.3569, 0.2246, 0.4352], ["O", 0.4613, 0.2236, 0.8553], ["Sc", 0.7055, 0.174, 0.2144], ["Sc", 0.8385, 0.3451, 0.9644], ["Sc", 0.8896, 0.6241, 0.0982], ["Sc", 0.6569, 0.0607, 0.5257], ["O", 0.9928, 0.6344, 0.8393], ["Sc", 0.4415, 0.8507, 0.514], ["O", 0.0382, 0.4075, 0.7218], ["Si", 0.2421, 0.0398, 0.1158], ["O", 0.1294, 0.5709, 0.4982], ["O", 0.2757, 0.9173, 0.1963], ["O", 0.2452, 0.3555, 0.914], ["Si", 0.0816, 0.7274, 0.9095], ["Sc", 0.7169, 0.8533, 0.3039], ["O", 0.9594, 0.7081, 0.6047], ["Sc", 0.4211, 0.5848, 0.6358], ["O", 0.6522, 0.4199, 0.4869], ["O", 0.3712, 0.7977, 0.0175]]}, "run_times": ["r²SCAN and HSE06 on the channel's crystal in our DFT code (8 atoms): 44 s on 16 vCPUs (Intel Xeon).", "melt and quench of the insulator on the channel with PET-MAD, 10 runs (234 atoms): 520 to 1,463 s each on 16 vCPUs (AMD EPYC, Intel Xeon).", "r²SCAN relaxation of the stack in our DFT code, 10 runs (234 atoms): 180 to 473 s each on 16 vCPUs (AMD EPYC, Intel Xeon).", "melt, quench and vibrations of the glass with PET-MAD, on its energy's gradient, 6 runs (107 atoms): 3,267 to 3,553 s each on 4 vCPUs (AMD EPYC).", "r²SCAN relaxation of the glass in our DFT code, 6 runs (107 atoms): 120 to 359 s each on 16 vCPUs (AMD EPYC, Intel Xeon).", "levels of the glass in our DFT code, once with HSE06 and twice with dielectric-dependent PBE0, 6 runs (107 atoms): 250 to 1,252 s each on 16 vCPUs (AMD EPYC, Intel Xeon)."]}